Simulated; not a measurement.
{"formula": "Y5Rh4Sn", "space_group": "P4/mmm", "property": "Mössbauer parameters", "of": {"nucleus": "119Sn"}, "method": {"name": "r²SCAN", "program": "dft", "known_error": "In our tests its isomer shifts missed 27 measured ones by 0.12 mm/s on average, and its splittings were typically a quarter off, and too large for tin(II)."}, "notes": ["The parameters are for atoms at rest. Velocities are for the γ ray of 23.87 keV. The splitting has the sign of eQVzz, for the excited level's tabulated quadrupole moment Q of −132 mb (Stone, IAEA, INDC(NDS)-0833, 2021).", "The isomer shift is against CaSnO₃ or SnO₂, from the density at the nucleus by a straight line that is fitted to the measured shifts of 27 sites. How well it ranks similar crystals hasn't been tested.", "Spin–orbit coupling is left out, which can move the gradients at and beside Sn. In our tests it moved some heavy elements' by next to nothing, and Bi's in Bi₂Se₃ by over half."], "structure": {"cell": {"a": 3.382, "c": 18.66}, "sites": [["Y", "1a", 0, 0, 0], ["Y", "2g", 0, 0, 0.1865], ["Y", "2g", 0, 0, 0.3724], ["Rh", "2h", 0.5, 0.5, 0.093], ["Rh", "2h", 0.5, 0.5, 0.281], ["Sn", "1d", 0.5, 0.5, 0.5]], "relaxed_in": "r²SCAN", "starting_structure": "a calculated one from the Alexandria database"}, "values": {"sites": {"Sn": {"isomer_shift_mm_per_s": 2.07, "quadrupole_splitting_mm_per_s": 1.62, "Vzz_1e21_V_per_m2": -19.6, "asymmetry": 0, "Vzz_axis": "along c"}}}, "ground_state": {"method": "r²SCAN", "program": "dft", "energy_above_hull_meV_per_atom": 43, "magnetic_order": "none"}, "notes_on_the_results": {"notes": ["By Löwdin's projections, Sn's valence shell holds 1.44 s and 2.95 p electrons, of which the p orbital along the axis of Vzz holds 1.16 electrons, and the two across it 0.89 each on average. These counts move charge from anions to cations, so they compare only between sites with like neighbours, and to about 0.03 electron. In our tests such counts followed large changes of a gradient, but not always those of about 10%. In a few test crystals an s electron was worth about +3.6 mm/s of shift, and a p electron −0.4."]}, "run_times": {"this_property": ["r²SCAN single point with electric field gradients, 2 runs (10 atoms): 10 s (900 k-points) and 19 s (1,734 k-points) on 16 vCPUs (AMD EPYC).", "r²SCAN single point (10 atoms, 484 k-points): 32 s on 4 vCPUs (AMD EPYC).", "Together these used 9.9 vCPU-minutes."]}}